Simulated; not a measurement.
{"formula": "Fr2TlCrF6", "space_group": "Fm-3m", "property": "magnetocrystalline anisotropy and orbital moments", "method": {"name": "r²SCAN with spin–orbit coupling, by second variation with a local stand-in for r²SCAN's exchange–correlation kernel in the spins' response", "program": "dft", "known_error": "We haven't tested its orbital moments against measurements."}, "notes": ["These values belong to the calculated collinear order, which may well not be the real one, and another order would have others.", "The crystal and its order are cubic, so to second order in the coupling no direction is favoured. The fourth-order constant that is left isn't calculated.", "Orbital moments are means over a site's atoms, within atomic spheres, in second variation, and positive where parallel to the atom's spin.", "The finest k-mesh has 64 points, with 115 empty bands and a smearing of 0.05 eV.", "The remaining notes are on the crystal's structure and ground state.", "Nearly all the compounds of Fr from which the hull is built are copies of like elements' compounds, so a missing competing phase is likelier than usual.", "In our tests on five chlorides and bromides, the gap in r²SCAN with a U was up to 1.5 eV too narrow. We have tested no fluoride, whose gap may be several eV too narrow.", "With spin–orbit coupling a gap in r²SCAN+U is usually too narrow, so it needn't be nearer the real one than the gap without.", "r²SCAN+U can choose the wrong magnetic order, or give one to a crystal that really has none."], "caution": "The crystal's structure or ground state is in some doubt; see the notes after the results.", "values": {"anisotropy_constant_MJ_per_m3": null, "spin_magnetisation_T": 0.18, "orbital_moments_μB": {"spins along a": {"Cr": -0.028}}}, "structure": {"cell": {"a": 9.256}, "sites": [["Fr", "8c", 0.25, 0.25, 0.25], ["Tl", "4a", 0, 0, 0], ["Cr", "4b", 0.5, 0.5, 0.5], ["F", "24e", 0.292, 0, 0]], "relaxed_in": "r²SCAN+U (U = 1 eV on Cr)", "starting_structure": "a guess, made by putting other elements into another crystal's structure, with its cell estimated from like compounds, by learned potentials and a fit to DFT's volumes"}, "ground_state": {"method": "r²SCAN+U", "program": "dft", "energy_above_hull_meV_per_atom": 0, "magnetic_order": "ferromagnetic", "kind_of_order_is_decided_in_this_method": false}, "notes_on_the_results": {"notes": ["Spin–orbit coupling is added to the collinear state by second variation. In r²SCAN the spin moments within atomic spheres are Cr 2.41 μB. This calculation leaves out the U, so its moments and gap differ from the ground state's. Without spin–orbit coupling, and on a rough k-mesh, the gap is about 3.4 eV.", "The remaining notes are on the crystal's structure and ground state.", "The magnetic order is undecided, since the lowest states are too close to rank with confidence.", "The gap depends on the order: in r²SCAN+U and on the same k-points, another state, with opposed spins and no net moment, has a gap that is 0.15 eV wider."]}, "run_times": {"this_property": ["r²SCAN single point with force-theorem magnetic anisotropy (10 atoms, 4×4×4 k-mesh, spin-polarised): 41 s on 4 vCPUs (Intel Xeon)."]}}